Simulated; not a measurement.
{"formula": "MgIr4Al3", "space_group": "P4/mmm", "property": "orbital make-up of the electronic states", "method": {"name": "r²SCAN, with Löwdin's projections of the states", "program": "our DFT code", "known_error": "In our tests on 61 crystals, our DFT code and VASP agreed within 0.05 eV on a centre and 1 point on a share nine times in ten, but another choice of orbitals often changes a share by 10 to 60% of itself, and typically moves a centre by 0.1 eV, or by 0.3 for an early metal's d and 0.7 for a metal's p."}, "notes": ["Our DFT code projects the states on free atoms' orbitals, made orthogonal by Löwdin's method, and our own script averages over energy, so counts and shares are approximate.", "A shell's centre is the mean energy of the middle 80% of its filled states, over all its element's atoms, and its marks are the means around their 10% and 90% points. Its count includes its share of the bonds, so a formally empty shell has one too.", "Energies are from the Fermi level, and states are counted down to −12 eV, or −17 for Al 3p. A shell may have gaps between its marks, so its centre is a mean and needn't be a level. Weight in a distant band can pull a mark far out, and the centre too.", "Densities of states are of both spins, and are converged to about 5%, except beside narrow peaks and in dips. Those at the Fermi level are averaged over about 0.1 eV, so beside a steep edge they take in its tail.", "The rest of the states lies in shells that aren't named, such as most elements' outer s, or in no orbital, as between the atoms. Most metals' empty p shells aren't projected on, so their neighbours' counts and shares take in part of that weight.", "These states are calculated without spin–orbit coupling, which would split Ir 5d."], "structure": {"cell": {"a": 4.248, "c": 6.034}, "sites": [["Mg", "1a", 0, 0, 0], ["Ir", "4i", 0, 0.5, 0.2563], ["Al", "1b", 0, 0, 0.5], ["Al", "1c", 0.5, 0.5, 0], ["Al", "1d", 0.5, 0.5, 0.5]], "relaxed_in": "r²SCAN", "starting_structure": "a calculated one from the Alexandria database"}, "values": {"filled_shells": {"Ir 5d": {"electrons_per_atom": 8.3, "centre_eV": -3.18, "lower_mark_eV": -5.7, "upper_mark_eV": -1.3}, "Al 3p": {"electrons_per_atom": 2.3, "centre_eV": -4.68, "lower_mark_eV": -8.3, "upper_mark_eV": -1.4}}, "states_at_the_fermi_level_per_eV_per_atom": 0.13, "mean_states_per_eV_per_atom_in_ranges_from_the_fermi_level": {"−1.5 to 0 eV": 0.44, "−0.3 to 0 eV": 0.15, "0 to 0.3 eV": 0.12, "0 to 1.5 eV": 0.24}, "shares_at_the_fermi_level_percent": {"Ir 5d": 56, "Al 3p": 24, "the rest": 20}, "states_at_the_fermi_level_per_eV_per_atom_of_its_element": {"Ir 5d": 0.15, "Al 3p": 0.085}}, "ground_state": {"method": "r²SCAN", "program": "our DFT code", "energy_above_hull_meV_per_atom": 0, "magnetic_order": "none"}, "notes_on_the_results": {"notes": ["Within 1.5 eV of the Fermi level the density of states, per eV and atom and averaged over about 0.1 eV, is highest (0.97) at the lower end of that range. Within 1.5 eV of the Fermi level it is lowest (0.090) at +0.65 eV."]}, "run_times": {"this_property": ["Our DFT code, r²SCAN single point with density of states (8 atoms, 486 k-points, 2,816-point k-mesh for the density of states): 13 s on 16 vCPUs (AMD EPYC)."]}}